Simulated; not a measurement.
{"conductor": "CoSi2 (fluorite)", "grain_boundary": "asymmetric 61.9° boundary (1 -5 5)/(-7 -1 1) (Σ17)", "guest": "O", "series": ["One O atom in each repeat of the asymmetric 61.9° boundary (1 -5 5)/(-7 -1 1) (Σ17) of CoSi2 (fluorite)"], "method_of_the_energies": "Plane-wave PAW DFT in our DFT code, at 0 K, without vibrations or spin–orbit coupling. The periodic cell has 236 atoms, and two boundaries about 15 Å apart, which an inversion makes alike. r²SCAN relaxed its atoms (to 0.015 eV/Å, on a coarser mesh, and without the program's test for saddles) and its third vector. The energies are single points on a mesh of 20 k-points in the whole zone, in a single layer along the normal, with a Gaussian smearing of 0.15 eV extrapolated to none, and with the search for lower electronic states on. Those in PBEsol and RPBE are on r²SCAN's structures, scaled evenly to each method's own bulk volume. The plane waves fade out smoothly around 540 eV in r²SCAN, 510 eV in PBEsol and 510 eV in RPBE. The segregation energy is the cost of moving the guest to the boundary from the perfect crystal, so a negative one favours the boundary. In the perfect crystal the guest is taken as an added atom, and has the lowest of 3 forms that r²SCAN relaxed, in holes that a learned potential proposed, or from starts based on forms that our separate searches had found in other cells. That cell is fixed, and has 144 sites and 80 k-points. Any of the host's formula units that are gained or lost count at the bulk's energy. The clean boundary has the same cutoffs and k-points.", "method_of_the_resistance": "Landauer transmission at zero bias between two semi-infinite perfect crystals, from plane-wave PAW DFT in our DFT code, in r²SCAN, PBEsol and LAK (the meta-GGA of Lebeda, Aschebrock and Kümmel), all on one structure. The junction's potential comes from a slab of 358 atoms, with about 15 Å or more of each crystal, k-points that span 38 Å or more, a Gaussian smearing of 0.1 eV and no search for lower electronic states. Each crystal's potential comes from a bulk run of its own. The plane waves fade out smoothly around 540 eV in r²SCAN, 510 eV in PBEsol and 570 eV in LAK. The conductance per area, G, is averaged over the electrons' energies at 300 K, with the atoms at rest, and is summed over 58 inequivalent k-points in r²SCAN, on a fixed mesh of 14×8. With G₁ and G₂ the perfect crystals' ballistic conductances, the specific resistance is 1/G − (1/G₁ + 1/G₂)/2, a formula that takes the arriving electrons' directions to be randomised. 1 fΩ m² is 10⁻¹⁵ Ω m². The junction is one boundary of the periodic cell, cut midway to the next on each side, and not relaxed again. The program's second, refined self-consistent run was left out.", "structure_found_by": "The clean boundary is the lowest that r²SCAN relaxed after a search on learned potentials. The learned potential PET-MAD relaxed one O atom in each of 222 of the boundary's holes, which gave 77 unlike sites that lie within 4 Å of its plane and beside a disturbed atom. This series takes that potential's three lowest, and others spread evenly over its ranks. This one was number 55 from the lowest, and r²SCAN relaxed it, with no annealing. The guests repeat with the cell.", "tests": "For three lone O and C atoms at such boundaries in Ru and Cu, finer meshes at the boundary changed the segregation energy by at most 0.025 eV (2.5%). A finer sum over k-points, with 15 Å of each crystal in place of 11, changed the added resistance by at most 3% of itself. Thicker grains weren't tested with a guest. Without one, grains about 1.7 times as thick changed the resistance by 7% in MoSi2, by 4% in Cu and by under 2% in seven other conductors. On 15 ordered grain boundaries in 11 conductors, 25 Å of each crystal in the slab changed the resistance by at most 0.5%. As a second code, SIESTA with TBtrans repeated 21 of our smaller general boundaries and faults in PBEsol, on the same structures and by the same formula. Of those, 9 had guests, and all were drawn at random. Our DFT code's whole resistance differed from SIESTA's by a median 0.9%, and by at most 19%.", "lab_check": "We found no usable measurement of what a known amount of an impurity adds to a boundary's resistance. On elemental metals' clean boundaries this method missed its lab check, as in earlier studies, since real polycrystals resisted up to several times as much. These energies haven't been compared with measurements.", "geometry": {"chosen": "At random, from the boundaries with unlike planes on the two sides that fit a small periodic cell, are turned by over 15° and lie over 10° from a symmetric one, leaving out those near Σ3 to Σ11. It stands for a general boundary, but isn't a draw from a real film's.", "lower grain": {"plane": "(1 -5 5)", "along_x": "[0 -1 -1]"}, "upper grain": {"plane": "(-7 -1 1)", "along_x": "[0 -1 -1]"}, "disorientation_deg": 61.9, "that_smallest_equivalent_rotation's_axis_from_the_boundary's_normal_deg": 37, "sigma": 17, "largest_strain_of_either_grain_in_the_plane_percent": 0.0, "r²SCAN_lattice_constants_A": [5.316, 5.316, 5.316]}, "doubts": ["Some of these results are doubtful; see the notes after them."], "guests_per_nm2": 0.99, "segregation_energy_eV": {"r²SCAN": 0.34, "PBEsol": 0.41, "RPBE": 0.42}, "resistance": {"r²SCAN": {"specific_resistance_fOhm_m2": 3.36, "conductance_per_fOhm_m2": 0.2168, "perfect_crystal's_ballistic_conductance_per_fOhm_m2": {"lower grain": 0.8, "upper grain": 0.792}, "percent_of_channels_reflected": {"lower grain": 72.9, "upper grain": 72.6}, "percent_that_must_reflect_for_want_of_a_channel_at_the_same_wavevector_of_this_cell": {"lower grain": 6.0, "upper grain": 5.0}, "change_in_the_resistance_on_every_other_k_point_percent": 2.0}, "PBEsol": {"specific_resistance_fOhm_m2": 3.16, "conductance_per_fOhm_m2": 0.2271, "perfect_crystal's_ballistic_conductance_per_fOhm_m2": {"lower grain": 0.806, "upper grain": 0.801}, "percent_of_channels_reflected": {"lower grain": 71.8, "upper grain": 71.6}, "percent_that_must_reflect_for_want_of_a_channel_at_the_same_wavevector_of_this_cell": {"lower grain": 6.0, "upper grain": 5.0}, "change_in_the_resistance_on_every_other_k_point_percent": 1.4}, "LAK": {"specific_resistance_fOhm_m2": 3.57, "conductance_per_fOhm_m2": 0.2067, "perfect_crystal's_ballistic_conductance_per_fOhm_m2": {"lower grain": 0.796, "upper grain": 0.784}, "percent_of_channels_reflected": {"lower grain": 74.0, "upper grain": 73.6}, "percent_that_must_reflect_for_want_of_a_channel_at_the_same_wavevector_of_this_cell": {"lower grain": 6.0, "upper grain": 5.0}, "change_in_the_resistance_on_every_other_k_point_percent": 2.1}}, "its_range_across_methods_as_percent_of_their_mean": 12.2, "resistivity_that_one_such_boundary_across_a_line_every_10_nm_would_add_uOhm_cm": {"r²SCAN": 33.6, "PBEsol": 31.6, "LAK": 35.7}, "the_clean_boundary": {"r²SCAN_energy_J_m2": 1.13, "specific_resistance_fOhm_m2": {"r²SCAN": 2.97, "PBEsol": 2.86, "LAK": 3.09}}, "added_resistance": {"fOhm_m2": {"r²SCAN": 0.39, "PBEsol": 0.3, "LAK": 0.48}, "as_percent_of_the_clean": {"r²SCAN": 13.1, "PBEsol": 10.5, "LAK": 15.6}, "agreement": "Every method has the resistance rise.", "fOhm_m2_on_every_other_k_point": {"r²SCAN": 0.41, "PBEsol": 0.29, "LAK": 0.52}}, "the_boundary": {"about": "In r²SCAN, against the perfect crystal with as many atoms. An atom is disturbed if its dozen or so nearest neighbours lie, as a root mean square, over 0.23 Å from their places on either side, where one of the wrong element counts as missing. Those counts, the distances and the holes are of the host's atoms alone. A guest's neighbours reach to 1.25 times its shortest bond to another element, allowing for the atoms' sizes.", "guests": [{"height_over_the_boundary's_plane_A": 1.9, "neighbours_A": [["Si", 1.71], ["Si", 1.72], ["Co", 1.92], ["Co", 2.04]], "Voronoi_volume_A3": 9.6, "Bader_charge_e": -1.61}], "the_guest_in_the_bulk": {"sort": "an added atom, 1.0 Å from a site of Co, which leaves 1 Co over 1 Å from any site", "neighbours_A": [["Si", 1.73], ["Si", 1.73]], "Voronoi_volume_A3": 12.9, "Bader_charge_e": -1.68}, "farthest_that_a_host_atom_moved_A": 0.41, "with_the_guests": {"repeat's_area_A2": 100.9, "excess_volume_A3_per_A2": 0.25, "disturbed_atoms_per_nm2": 66.4, "thickness_of_their_layer_A": 9.2, "change_in_pairs_within_2.48_A_per_nm2": {"Si–Si": 5.0, "Si–Co": -21.8, "Co–Co": 1.0}, "shortest_distances_A": {"Si–Si": {"here": 2.31, "in_the_bulk": 2.66}, "Si–Co": {"here": 2.17, "in_the_bulk": 2.3}, "Co–Co": {"here": 2.47, "in_the_bulk": 3.76}}, "roomiest_hole's_distance_to_its_atoms_A": {"here": 2.29, "in_the_bulk": 2.3}}, "clean": {"repeat's_area_A2": 100.9, "excess_volume_A3_per_A2": 0.18, "disturbed_atoms_per_nm2": 66.4, "thickness_of_their_layer_A": 9.1, "change_in_pairs_within_2.48_A_per_nm2": {"Si–Si": 5.9, "Si–Co": -12.9, "Co–Co": 0.0}, "shortest_distances_A": {"Si–Si": {"here": 2.29, "in_the_bulk": 2.66}, "Si–Co": {"here": 2.17, "in_the_bulk": 2.3}, "Co–Co": {"here": 2.54, "in_the_bulk": 3.76}}, "roomiest_hole's_distance_to_its_atoms_A": {"here": 2.3, "in_the_bulk": 2.3}}}, "structure": {"repeat_in_the_plane_A": [[7.5173, 0.0, 0.0], [1.8793, 13.4211, 0.0]], "lower_crystal": {"fills_the_heights_below_A": 0.0, "vectors_A": [[-3.7586, 0.0, 0.0], [-1.8793, -13.4211, 0.0], [0.0, 5.2632, 0.7443]], "atoms_A": [["Co", 3.759, 10.79, -0.372], ["Si", 1.879, 12.105, -0.186], ["Si", -1.879, 14.737, 0.186]]}, "atoms_between_A": [["Si", 7.519, 1.302, 0.227], ["Si", 3.761, 1.305, 0.229], ["Co", 5.642, 2.659, 0.428], ["Co", 1.88, 2.658, 0.433], ["Si", 7.519, 3.994, 0.722], ["Si", 3.759, 3.994, 0.727], ["Si", 7.52, 6.585, 0.974], ["Si", 3.762, 6.589, 0.974], ["Co", 5.644, 7.913, 0.995], ["Co", 1.878, 7.914, 1.004], ["Si", 7.522, 9.227, 1.228], ["Si", 3.758, 9.222, 1.229], ["Si", 7.52, 11.758, 1.667], ["Si", 3.761, 11.756, 1.67], ["Co", 1.882, 13.061, 1.892], ["Co", 5.638, 13.064, 1.892], ["Si", 5.64, 0.995, 2.023], ["Si", 1.877, 0.995, 2.03], ["Si", 5.647, 3.724, 2.46], ["Si", 1.877, 3.723, 2.465], ["Si", 5.646, 6.505, 2.807], ["Si", 1.883, 6.496, 2.811], ["Co", 3.763, 5.155, 2.841], ["Si", 5.646, 9.062, 2.857], ["Co", 7.521, 5.153, 2.863], ["Si", 1.883, 9.049, 2.885], ["Co", 3.767, 10.157, 3.493], ["Co", 7.518, 10.164, 3.499], ["Si", 1.886, 11.565, 3.596], ["Si", 5.641, 11.57, 3.596], ["Si", 7.524, 0.689, 3.928], ["Si", 3.761, 0.69, 3.929], ["Co", 5.644, 1.998, 4.076], ["Co", 1.876, 2.001, 4.088], ["Si", 3.769, 3.26, 4.139], ["Si", 7.505, 3.284, 4.196], ["Si", 3.766, 6.739, 4.507], ["Si", 7.543, 6.705, 4.537], ["Co", 5.667, 8.034, 4.769], ["Co", 1.891, 8.008, 4.805], ["Si", 3.768, 11.371, 5.398], ["Si", 7.53, 11.366, 5.409], ["Co", 3.74, 4.864, 5.643], ["Si", 5.65, 0.551, 5.794], ["Co", 7.506, 4.871, 5.795], ["Si", 1.871, 3.548, 5.797], ["Si", 5.62, 3.57, 5.824], ["Si", 1.888, 0.58, 5.832], ["Co", 1.895, 12.591, 5.848], ["Co", 5.643, 12.598, 5.85], ["Si", 3.773, 8.973, 6.001], ["Si", 7.539, 8.959, 6.033], ["Si", 5.64, 6.193, 6.092], ["Si", 1.901, 6.146, 6.195], ["Si", 1.901, 10.541, 6.929], ["Si", 5.642, 10.567, 6.931], ["Co", 5.649, 8.369, 7.303], ["Co", 1.915, 8.334, 7.365], ["Si", 7.506, 0.61, 7.63], ["Si", 3.805, 0.62, 7.64], ["Si", 3.453, 4.353, 7.775], ["Si", 5.668, 2.334, 7.78], ["Si", 1.887, 2.362, 7.858], ["Si", 7.714, 4.455, 8.025], ["O", 4.841, 5.16, 8.403], ["Co", 1.914, 12.033, 8.509], ["Co", 5.666, 12.042, 8.52], ["Si", 5.724, 6.609, 8.635], ["Si", 1.908, 6.267, 8.636], ["Si", 7.614, 8.158, 8.817], ["Si", 3.771, 8.166, 8.84], ["Co", 3.799, 2.386, 9.065], ["Co", 7.546, 2.347, 9.068], ["Si", 5.674, 9.889, 9.319], ["Si", 1.923, 9.898, 9.329], ["Co", 5.736, 4.013, 9.661], ["Si", 7.553, 11.764, 9.73], ["Si", 3.79, 11.778, 9.742], ["Co", 7.499, 5.965, 9.798], ["Co", 3.796, 6.056, 9.914], ["Si", 0.04, 0.193, 10.159], ["Si", 3.79, 0.204, 10.163], ["Si", 1.914, 2.027, 10.48], ["Si", 5.671, 1.91, 10.513], ["Co", 7.559, 9.594, 10.578], ["Co", 3.796, 9.622, 10.593], ["Si", 7.656, 3.871, 10.878], ["Si", 3.716, 3.872, 10.882], ["Si", 1.912, 5.741, 11.212], ["Si", 5.699, 5.793, 11.281], ["Co", 3.795, 13.37, 11.423], ["Co", 7.552, 13.32, 11.438], ["Si", 7.556, 7.536, 11.585], ["Si", 3.789, 7.56, 11.606], ["Si", 5.675, 9.38, 11.933], ["Si", 1.918, 9.381, 11.938], ["Co", 5.692, 3.601, 12.1], ["Co", 1.919, 3.608, 12.16], ["Si", 3.8, 11.221, 12.294], ["Si", 7.561, 11.186, 12.297], ["Si", 5.667, 13.061, 12.726], ["Si", 1.922, 13.059, 12.73], ["Co", 1.908, 7.283, 12.891], ["Co", 5.678, 7.301, 12.922], ["Si", 5.685, 1.499, 13.099], ["Si", 1.921, 1.504, 13.111], ["Si", 3.819, 3.33, 13.45], ["Si", 7.547, 3.327, 13.461], ["Co", 5.68, 10.947, 13.609], ["Co", 1.926, 10.946, 13.614], ["Si", 5.681, 5.171, 13.817], ["Si", 1.919, 5.182, 13.835], ["Si", 3.788, 7.025, 14.213], ["Si", 7.556, 7.025, 14.221], ["Co", 3.813, 1.232, 14.394], ["Co", 7.552, 1.23, 14.401], ["Si", 1.92, 8.858, 14.584], ["Si", 5.678, 8.868, 14.595]], "upper_crystal": {"fills_the_heights_above_A": 14.76, "vectors_A": [[-3.7586, 0.0, 0.0], [1.8794, -13.4211, 0.0], [0.0, 3.6842, 0.7443]], "atoms_A": [["Co", 5.68, 9.907, 18.854], ["Si", 3.801, 10.17, 17.552], ["Si", 0.042, 10.697, 14.946]]}}, "notes_on_the_results": {"doubts": ["Atoms in the middle between the two boundaries lie up to 0.2 Å from the crystal's sites, so the junction is strained where it meets the perfect crystals, and a longer cell may give other values.", "Moments lower the cell with its guests by 0.10 eV in r²SCAN (with up to 0.9 μB). Not every method gains by them, so they may be a functional's error. The energy takes that state, unrelaxed, but the structure and the resistance are those of the higher state without spin.", "In r²SCAN, PBEsol and LAK: a crystal's potential in the slab strays from its bulk's by over 0.15 eV somewhere, so the slab may be too short."]}, "run_times": ["relaxations of the guest in the boundary's holes, on the learned potential PET-MAD (236 atoms): 1,407 s on 32 vCPUs (Intel Xeon).", "r²SCAN relaxation of the boundary with its guest, in our DFT code (236 atoms): 605 s on 16 vCPUs (Intel Xeon Platinum 8488C).", "r²SCAN single points of the grains' perfect crystals, in our DFT code (3 atoms): 8 s on one H200.", "r²SCAN relaxation of the clean boundary, in our DFT code (234 atoms): 9 s on one H200.", "relaxations of the guest in the perfect crystal's holes, on the learned potential PET-MAD (145 atoms): 245 s on 32 vCPUs (AMD EPYC).", "r²SCAN relaxation of the guest in the perfect crystal, in our DFT code, 2 runs (145 atoms): 10 to 15 s each on one H200.", "r²SCAN relaxation of the guest in the perfect crystal, in our DFT code (145 atoms): 12 s on one H100.", "r²SCAN single point of the perfect supercell, in our DFT code, 2 runs (144 atoms): 8 to 59 s each on one H200.", "r²SCAN single point of the guest in the perfect crystal, in our DFT code (145 atoms): 60 s on one H200.", "r²SCAN single point of the guest in the perfect crystal, in our DFT code, 2 runs (145 atoms): 66 to 74 s each on one H100.", "PBEsol relaxation of the bulk, in our DFT code (3 atoms): 7 s on 16 vCPUs (AMD EPYC).", "PBEsol single point of the guest in the perfect crystal, in our DFT code (145 atoms): 47 s on one H100.", "PBEsol single point of the perfect supercell, in our DFT code (144 atoms): 26 s on one H200.", "RPBE relaxation of the bulk, in our DFT code (3 atoms): 10 s on 16 vCPUs (AMD EPYC).", "RPBE single point of the guest in the perfect crystal, in our DFT code (145 atoms): 46 s on one H100.", "RPBE single point of the perfect supercell, in our DFT code (144 atoms): 36 s on one H200.", "r²SCAN single point of the bicrystal with its guests, in our DFT code (236 atoms): 2,041 s on 32 vCPUs (AMD EPYC).", "r²SCAN single points of the grains' perfect crystals, in our DFT code (3 atoms): 17 s on one H100.", "PBEsol single point of the bicrystal with its guests, in our DFT code (236 atoms): 273 s on 32 vCPUs (AMD EPYC).", "PBEsol single points of the grains' perfect crystals, in our DFT code (3 atoms): 12 s on one H100.", "RPBE single point of the bicrystal with its guests, in our DFT code (236 atoms): 769 s on 32 vCPUs (Intel Xeon).", "RPBE single points of the grains' perfect crystals, in our DFT code (3 atoms): 12 s on one H100.", "r²SCAN single point of the bicrystal, in our DFT code (234 atoms): 55 s on one H100.", "PBEsol single point of the bicrystal, in our DFT code (234 atoms): 28 s on one H100.", "RPBE single point of the bicrystal, in our DFT code (234 atoms): 45 s on one H100.", "r²SCAN transmission in our DFT code, 2 runs (357 to 358 atoms): 184 to 190 s each on one H100.", "PBEsol transmission in our DFT code, 2 runs (357 to 358 atoms): 174 to 182 s each on one H100.", "LAK transmission in our DFT code, 2 runs (357 to 358 atoms): 200 to 215 s each on one H100.", "r²SCAN relaxation of the boundary with its guests taken out again, in our DFT code (234 atoms): 275 s on 16 vCPUs (Intel Xeon 6975P-C)."]}